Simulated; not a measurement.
{"formula": "Ca2W2N5", "space_group": "C2/m", "property": "electric field gradients and quadrupole couplings", "method": {"name": "r²SCAN", "program": "dft", "known_error": "In our tests on 74 crystals, 83 quadrupole couplings of various elements lay typically 10% from the measured ones, and within 25% four times in five, though small ones can be far off."}, "notes": ["The gradients are for atoms at rest. Vzz is the tensor's principal value of largest size. A coupling is the size of eQVzz/h, for the isotope's tabulated quadrupole moment Q (Stone, IAEA, INDC(NDS)-0833, 2021). A site's number counts its element's sites in the structure's order.", "Spin–orbit coupling is left out, which can move the gradients at and beside W. In our tests it moved some heavy elements' by next to nothing, and Bi's in Bi₂Se₃ by over half.", "We haven't compared a gradient at W with measurement, so the known error doesn't cover it."], "caution": "Some of these results are doubtful; see the notes after them.", "values": {"sites": {"Ca": {"Vzz_1e21_V_per_m2": 4.18, "asymmetry": 0.02, "isotope": "43Ca", "quadrupole_coupling_size_MHz": 4.12, "highest_NQR_line_MHz": 0.883}, "W": {"Vzz_1e21_V_per_m2": 28.6, "asymmetry": 0.39}, "N1": {"Vzz_1e21_V_per_m2": 1.95, "asymmetry": 0.64, "Vzz_axis": "along b", "isotope": "14N", "quadrupole_coupling_size_MHz": 0.964, "highest_NQR_line_MHz": 0.878}, "N2": {"Vzz_1e21_V_per_m2": -3.19, "asymmetry": 0.5, "Vzz_axis": "towards a neighbouring W", "isotope": "14N", "quadrupole_coupling_size_MHz": 1.58, "highest_NQR_line_MHz": 1.38}, "N3": {"Vzz_1e21_V_per_m2": -0.32, "asymmetry": 0.07, "Vzz_axis": "along c", "isotope": "14N", "quadrupole_coupling_size_MHz": 0.16, "highest_NQR_line_MHz": 0.123}}}, "structure": {"cell": {"a": 12.328, "b": 3.692, "c": 5.834, "beta": 99.97}, "sites": [["Ca", "4i", 0.4243, 0, 0.6902], ["W", "4i", 0.1456, 0, 0.8934], ["N", "2a", 0, 0, 0], ["N", "4i", 0.1132, 0, 0.5854], ["N", "4i", 0.3205, 0, 0.9852]], "relaxed_in": "r²SCAN", "starting_structure": "a calculated one from the Alexandria database"}, "ground_state": {"method": "r²SCAN", "program": "dft", "energy_above_hull_meV_per_atom": 66, "magnetic_order": "none"}, "notes_on_the_results": {"notes": ["By Löwdin's projections, N1's p orbital along the axis of Vzz holds 1.37 electrons, and the two across it 1.45 each on average; N2's p orbital along the axis of Vzz holds 1.38 electrons, and the two across it 1.36 each on average; N3's p orbital along the axis of Vzz holds 1.49 electrons, and the two across it 1.41 each on average. These counts move charge from anions to cations, so they compare only between sites with like neighbours, and to about 0.03 electron. In our tests an imbalance of under 0.2 electron followed the gradient poorly.", "At Ca and W, a coarser mesh of k-points may change the gradient by up to a quarter, or by 0.04 × 10²¹ V/m² where it is small."]}, "run_times": {"this_property": ["r²SCAN single point with electric field gradients, 2 runs (9 atoms): 19 s (1,600 k-points) and 35 s (3,300 k-points) on 16 vCPUs (AMD EPYC).", "r²SCAN single point (9 atoms, 756 k-points): 11 s on 16 vCPUs (Intel Xeon).", "Together these used 17 vCPU-minutes."]}}